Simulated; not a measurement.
{"film": "amorphous In–Zn oxide (In:Zn = 1:5)", "defect": "one added H", "series": "Added H atoms in amorphous In–Zn oxide (In:Zn = 1:5), from site to site", "method": "Plane-wave PAW DFT in our DFT code, at the one k-point (¼, ¼, ¼) and at the film's own fixed lattice. r²SCAN found the structures, with the middle of a smooth cutoff at 330 eV in the searches and then at 540 eV. HSE06, DD-PBE0 and HISS are single points at those structures, at 510 eV. DD-PBE0 has 1/ε∞ = 0.253 of exact exchange, by the film's calculated ε∞, and HISS is a double range-separated hybrid. An even number of electrons was relaxed without spin, and then tested for a lower magnetic state in r²SCAN, but in the hybrids only at saddles with a narrow gap. \"HSE06, relaxed\" is no single point, but has each structure converged again in HSE06. At each charge DFT relaxed starting structures about the site, and for a full shell that stayed there a learned potential proposed more. The lowest form at the site was taken, which needn't be the lowest in the cell. Where hops were searched, it then settled, step by step, into any lower minimum that it reaches with its electrons kept, either over less than 0.2 eV or, if that minimum is no hop away, by a way no higher than its lowest hop. Values are for the settled form unless they say otherwise. H was searched throughout one sphere, of radius 3.5 Å about an O, so its forms lie at different places. At +1 it's a hydroxyl. At −1 it was searched as H⁻ on metal, and separately as a hydroxyl beside two electrons that metals trap within 4.2 Å of the H, and a level takes the lower of those in each method unless it says otherwise. That second search mostly began by drawing two metals together as the O between them made way. It had no learned potential, hops or settling, so how fast its form arises is unknown, and charge 0 wasn't started from it. A formation energy has the Fermi level at the conduction edge, counts O from ½O₂ and H from ½H₂ at rest, and has Kumagai and Oba's correction for a charge's images. A level (q/q′) is the Fermi level at which those charges tie. Levels are counted from the same method's conduction edge in the perfect cell, with its atoms at rest, so a negative one is in the gap and a positive one in the band. That edge is at Γ, from a 2×2×2 mesh. Electrons that spread over more than a quarter of the atoms are the band's, and give no value. Atoms' shares and charges, lengths and harmonic wavenumbers are r²SCAN's. A free energy adds the ideal gas and three modes for each atom that comes or goes, and no other change in the film's vibrations or edges. To see whether the glass itself had relaxed, each full shell's form was undone, with any missing O put back in the best of up to 25 holes. A form one hop away wasn't, and may include such a gain. It's the end of one of the lowest few hops, and others may end lower. In, Ga and Zn count as bonded to O within 2.65, 2.35 and 2.5 Å, and to H within 2.45, 2.2 and 2.25. A bond to O is broken or made if it passes that by 0.15 Å on both sides. Coordinates are in Å from the O, the vacant site, the H or the middle of two H.", "film's_making": "The film is modelled by 6 cubic, periodic and stoichiometric cells of 150 atoms, with no surface and no hydrogen of their own. A learned potential cooled each from a melt, at 30 K/ps from 1,900 to 700 K, at no pressure. Most compositions were cooled more slowly, but those like this one then tend to crystallise. 2 more of this film's cells were dropped for beginning to crystallise. r²SCAN relaxed the cells to zero pressure, though a cube keeps a shear stress of about 1 GPa, and aged them: it put a vacancy (neutral, and +2) or a proton at each O, or a hydride beside each metal atom, relaxed, undid that and relaxed again, and kept any form that was over 0.04 eV lower with no O–O or metal–metal bond. A wider search can still find lower ones. A sputtered or ALD film isn't made so, and its structure may differ.", "known_errors": "At 34 sites r²SCAN's search was repeated with twice the effort and another seed. Of their 60 forms, 49 kept their energy within 0.05 eV. Seven came out lower, by up to 0.4 eV (about 30% of r²SCAN's gap), and four higher, by up to 0.75. Forms in five compositions were relaxed again in cells eight times as large, in r²SCAN at the lower cutoff and with no new search. Some bare vacancies then gave their electrons to the band, and fell by 0.4 to 1.5 eV (30% of r²SCAN's gap or more), so the small cell can hold forms that a film wouldn't. They were all three neutral ones whose filled level lay within 0.3 eV of the conduction edge, three of 13 from there to 0.7, and seven of nine at +1 within 0.6, but none of 13 deeper forms. With electrons kept at the defect, 39 levels moved by 0.05 eV (root mean square; 4% of that gap), and 81 formation energies by 0.06, but 20 others, in which more than five atoms move over 0.5 Å, by 0.18 (15%). At the same structures, 16 r²SCAN levels differed in VASP by 0.04 eV, and 40 formation energies by 0.07 (root mean squares; 3 and 5% of the gap). From each method's conduction edge, 29 levels lay on average 0.57 eV higher in r²SCAN than in the RPA with G₀W₀'s edge, and 0.40 higher in HSE06 (19 and 14% of G₀W₀'s gap). DD-PBE0's and HISS's differed from the RPA's by 2 and 5% of it (root mean squares), though their gaps are 17% wider. Those tests were made before the hydroxyl was searched at −1. With about twice the starts its energy stayed within 0.05 eV at 17 of 24 sites, fell at six, by up to 0.3 eV (about 25% of r²SCAN's gap), and rose at one, by 0.4. A site then also starts from the whole cell's other minima, which lowered about one in eight, by a median of 0.3 eV and up to 1.2. Others may be missed by as much. In cells eight times as large, 20 forms with two electrons trapped beside one H were relaxed again too. Five of the nine whose filled level lay over r²SCAN's conduction edge or within 0.3 eV of it gave them to the band, but none of 11 deeper ones. With their electrons kept, their levels moved by 0.05 eV (root mean square; 3% of r²SCAN's gap). With the hydroxyl, 13 r²SCAN levels differed in VASP by 0.02 eV (2% of the gap), and 11 lay on average 0.57 eV over the RPA's, HSE06's 0.36 over, DD-PBE0's 0.04 under and HISS's 0.06 over (19, 12, 1 and 2% of G₀W₀'s gap). The correction for images puts its whole charge at the H, which by a model of two point charges lowers its level by about 0.02 eV.", "lab_check": "We found no measured thermodynamic level or formation energy of this defect in an amorphous film, so those and their trends with composition are unchecked. r²SCAN and HSE06 make H a shallow donor in crystalline ZnO, In₂O₃ and β-Ga₂O₃, as H or muonium is observed to be, while DD-PBE0 and HISS put its (+1/−1) level 0.3 eV under β-Ga₂O₃'s conduction edge. In dense amorphous InGaZnO₄ each method makes the lowest H⁺ stabler than the lowest H⁻ up to the conduction edge, in all eight cells, and in HSE06 no neutral atom was stable at any of 58 sites, as measured carriers and muons imply. A hydroxyl beside two trapped electrons, which was searched after that check, is stabler than the cell's lowest H⁺ at the edge in one of them in DD-PBE0 and HISS, and in none in r²SCAN or HSE06. With no bar set, H⁻'s filled level there (at the 50 or so sites where it stood out from the valence band) was on average 27% shallower in HSE06 than a measured state that grows with H but may be OH's, and 3 to 6% deeper in HISS and DD-PBE0. Five of hydrogen's harmonic wavenumbers in crystalline ZnO and In₂O₃ were 5.3% from measured ones in r²SCAN (root mean square, with the stretches' anharmonicity taken out), which just misses our bar of 5%. HSE06's gap of amorphous InGaZnO₄ is 21% under measured ones, and DD-PBE0's and HISS's are 8 to 9% over.", "cell": {"atoms": "In12 Zn60 O78", "side_Å": 12.24, "film's_density_g/cm³": 5.92}, "site": "cell 2, site 101, an O that was chosen at random, apart from its cell's others", "cell's_gap_eV": {"r²SCAN": 0.86, "HSE06": 1.95, "DD-PBE0": 2.67, "HISS": 2.81, "HSE06, relaxed": 1.99}, "calculated_static_permittivity_in_the_correction": 12.1, "charges": [{"charge": "+1", "starting_structures": "56, of which 11 went to another place or bonding", "hydrogen_is": "a hydroxyl", "hydrogen": [{"nearest_O_Å": 0.972, "next_O_Å": 2.25, "between_those_O_Å": 3.2, "nearest_O's_metals": "Zn at 2.02 Å (4 O), Zn at 2.04 Å (4 O), Zn at 2.20 Å (5 O)", "Bader_charge_e": 0.57}], "from_the_chosen_site_Å": 3.06, "film's_change": {"furthest_move": "Zn by 0.30 Å", "bonds_broken": "1 Zn–O"}, "atoms_within_3.5_Å_xyz": "H 0.00 0.00 0.00; O -0.73 0.64 0.03; O 1.63 -1.41 -0.63; Zn 2.28 0.48 -0.62; Zn -2.14 -0.27 -1.12; O 1.89 0.26 1.57; Zn -0.17 2.54 -0.37; Zn 0.42 1.44 2.23; Zn -2.21 0.18 1.59; Zn 1.57 -1.68 1.48; O -2.60 -1.58 0.29; O -1.20 -0.79 -2.71; O 1.73 2.41 -0.77; In 0.53 -2.00 -2.34; O 0.11 -2.89 1.82; O -1.60 1.82 2.43", "H's_wavenumbers_cm⁻¹": [3604, 911, 686], "formation_energy_eV": {"r²SCAN": -1.06, "HSE06": -0.9, "DD-PBE0": -0.6, "HISS": -0.68, "HSE06, relaxed": -0.89}, "of_which_the_images'_correction_in_r²SCAN_eV": 0.13}, {"charge": "0", "searched_without": "any start from the hydroxyl beside trapped electrons, which with one electron may be a form too, and the lowest", "starting_structures": "2, of which 1 gave electrons to the conduction band", "hydrogen_is": "H on metal", "hydrogen": [{"nearest_O_Å": 2.246, "its_metals": "Zn at 1.74 Å (4 O), Zn at 2.23 Å (4 O)", "Bader_charge_e": -0.15}], "from_the_chosen_site_Å": 2.16, "film's_change": {"furthest_move": "Zn by 0.59 Å", "move_over_0.5_Å": "2 Zn and 1 O", "bonds_broken": "1 In–O and 2 Zn–O", "bonds_made": "2 Zn–O"}, "formation_energy_eV": {"r²SCAN": 2.35, "HSE06": 2.56, "DD-PBE0": 2.56, "HISS": 2.62, "HSE06, relaxed": 2.54}}, {"charge": "−1", "searched_as": "H⁻ on metal", "starting_structures": "45, of which 13 went to another place or bonding and 13 gave electrons to the conduction band", "hydrogen_is": "H on metal", "hydrogen": [{"nearest_O_Å": 2.556, "its_metals": "Zn at 1.66 Å (3 O), Zn at 1.68 Å (3 O)", "Bader_charge_e": -0.42}], "from_the_chosen_site_Å": 4.83, "film's_change": {"furthest_move": "O by 1.51 Å", "move_over_0.5_Å": "3 O, 1 In and 3 Zn", "bonds_broken": "1 In–O and 4 Zn–O", "bonds_made": "1 In–O and 3 Zn–O"}, "atoms_within_3.5_Å_xyz": "H 0.00 0.00 0.00; Zn -1.55 -0.35 -0.48; Zn -0.45 1.21 1.08; O -1.26 -2.16 0.51; O 1.41 1.73 1.32; Zn 0.69 -2.42 0.68; In 2.35 1.09 -0.44; O 1.38 0.63 -2.16; O -1.47 2.41 -0.02; O -1.29 -1.11 -2.27; O 1.39 -2.45 -1.13; O -1.41 0.55 2.65; In 0.83 -1.28 -2.87; O -3.32 -0.11 0.28; O 1.31 -1.90 2.48", "H's_wavenumbers_cm⁻¹": [1450, 1298, 579], "highest_filled_Kohn–Sham_level_with_over_8%_on_H,_where_near_or_over_the_valence_edge_eV": {"HISS": -2.71, "HSE06, relaxed": -1.87}, "formation_energy_eV": {"r²SCAN": 1.3, "HSE06": 1.14, "DD-PBE0": 0.81, "HISS": 0.68, "HSE06, relaxed": 1.13}, "of_which_the_images'_correction_in_r²SCAN_eV": 0.07}, {"charge": "−1", "searched_as": "a hydroxyl beside two trapped electrons", "starting_structures": "99, of which 78 gave electrons to the conduction band, 3 went to another place or bonding and 1 trapped their charge elsewhere in the film. The structure given was relaxed from a minimum of another search in this cell", "hydrogen_is": "a hydroxyl", "hydrogen": [{"nearest_O_Å": 0.973, "next_O_Å": 2.08, "between_those_O_Å": 2.75, "nearest_O's_metals": "Zn at 2.07 Å (4 O), In at 2.23 Å (6 O), In at 2.32 Å (4 O)", "Bader_charge_e": 0.56}], "trapped_electrons": {"of_the_highest_filled_level": "Zn with 2 O has 20% (and gains 0.68 e), In with 4 O has 11% (and gains 0.39 e)", "closest_of_those_metals": "Zn–In at 2.67 Å, against 3.22 in the perfect film"}, "from_the_chosen_site_Å": 3.16, "film's_change": {"furthest_move": "O by 2.29 Å", "move_over_0.5_Å": "3 O, 2 Zn and 1 In", "bonds_broken": "1 In–O and 5 Zn–O", "bonds_made": "2 In–O and 3 Zn–O"}, "atoms_within_3.5_Å_xyz": "H 0.00 0.00 0.00; O -0.84 0.20 0.45; O 0.55 -1.87 -0.73; In -1.56 -1.76 -0.31; Zn -1.77 1.58 -0.77; Zn 0.91 2.33 -0.45; Zn 2.12 -0.80 -1.19; In 0.00 0.77 2.54; O -0.36 1.81 -2.13; O 2.44 1.16 -1.04; O 1.10 2.30 1.50; O 1.25 -0.99 2.54; Zn 1.12 -2.57 1.07; O -2.15 -0.74 -2.27; O -1.22 3.05 0.39; O -0.95 -2.84 1.43", "H's_wavenumbers_cm⁻¹": [3599, 901, 751], "trapped_electrons'_Kohn–Sham_level_eV": {"r²SCAN": -0.23, "HSE06": -0.84, "DD-PBE0": -1.52, "HISS": -1.34, "HSE06, relaxed": -0.87}, "formation_energy_eV": {"r²SCAN": 2.08, "HSE06": 1.98, "DD-PBE0": 1.67, "HISS": 1.86, "HSE06, relaxed": 1.97}, "of_which_the_images'_correction_in_r²SCAN_eV": 0.05, "relaxed_at_+1,_in_r²SCAN_at_the_lower_cutoff": {"over_the_form_given_at_+1_eV": 0.46, "film's_furthest_atom_from_its_first_place_Å": 1.15}}], "level_(+1/−1)_from_the_conduction_edge_eV": {"r²SCAN": 1.18, "HSE06": 1.02, "DD-PBE0": 0.71, "HISS": 0.68, "HSE06, relaxed": 1.01}, "that_level_with_each_form_at_−1_eV": {"searched as H⁻ on metal": {"r²SCAN": 1.18, "HSE06": 1.02, "DD-PBE0": 0.71, "HISS": 0.68, "HSE06, relaxed": 1.01}, "searched as a hydroxyl beside two trapped electrons": {"r²SCAN": 1.57, "HSE06": 1.44, "DD-PBE0": 1.13, "HISS": 1.27, "HSE06, relaxed": 1.43}}, "stable_charge_at_the_conduction_edge,_before_any_hop": {"r²SCAN": "+1", "HSE06": "+1", "DD-PBE0": "+1", "HISS": "+1", "HSE06, relaxed": "+1"}, "those_methods_agree_on_it": true, "notes": ["In the first form at −1, it settled outside the places or the bonding that were searched, and the values are for where it went.", "In the second form at −1, in r²SCAN, the highest filled level lies over the conduction edge or within 0.3 eV of it, so in a larger cell the band may take its electrons."], "note_on_the_runs": "A run of rough relaxations has up to four, with the time of all and the steps of the longest.", "run_times": ["rough r²SCAN relaxations of a search, in our DFT code, 62 runs (150 to 151 atoms): 65 to 1,953 s each on 4 vCPUs (AMD EPYC, Intel Xeon).", "relaxations with a learned potential, and not DFT, 2 runs (151 atoms): 6 s each on one shared H100.", "r²SCAN relaxation and single point, in our DFT code, 7 runs (150 to 151 atoms): 129 to 531 s each on 8 vCPUs (AMD EPYC, Intel Xeon).", "single points in HSE06, DD-PBE0, HISS, with the search for lower states, in our DFT code, 5 runs (150 to 151 atoms): 44 to 79 s each on one H100.", "HSE06 relaxation and single point, in our DFT code, 5 runs (150 to 151 atoms): 21 to 40 s each on one H100.", "r²SCAN force constants by finite differences, in our DFT code, 3 runs (151 atoms): 247 to 516 s each on 8 vCPUs (AMD EPYC, Intel Xeon).", "the molecule H₂ in each method, in our DFT code (2 atoms): 64 s on one H200.", "single points in r²SCAN, HSE06, DD-PBE0, HISS, with the search for lower states, in our DFT code (150 atoms): 101 s on one H100.", "single points in HSE06, with the search for lower states, in our DFT code (150 atoms): 36 s on one H100."]}